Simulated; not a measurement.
{"material": "amorphous Si₆₂Al₃₈ oxide", "family": "silicate glasses and oxynitrides", "design": {"base": "Al", "second": "Si", "second_percent": 62, "third": null, "third_percent": 0, "fourth": null, "fourth_percent": 0, "nitrogen": 0}, "nominal_atomic_percent": {"Al": 13.52, "O": 64.41, "Si": 22.06}, "method": "One cell of this glass, which learned potentials quenched from the melt and DFT then relaxed. One cell's values scatter about the glass's. Springs kept the hot anions from pairing. So fast a quench leaves more disorder than a real glass has, and the composition may really crystallise or unmix. VASP then calculated the cells in r²SCAN+rVV10 at one k-point, without spin. A cell counts as relaxed if no force is over 0.15 eV/Å. A learned potential proposes how the ions follow a strain or a field, and directions in which it slides are pinned. That can leave one cell's modulus a fifth too high. The moduli are Voigt's averages, an upper bound. Neighbours are counted within 1.32 times the cation's usual distance to its three nearest anions, and their means are over the cations. The mean bond length averages each kind of bond's median. The formation energy is from the elements' crystals and molecules, whose runs had their own cutoff and k-meshes, with no correction. The electrons' responses are plain r²SCAN's. The spectrum is of independent electrons on a finer mesh, with the empty bands raised by HSE06's shift. Tauc's line is fitted where α is 30,000 to 200,000 per cm, and no gap is given where it ends well below the cells' lowest transitions. The index is at 633 nm, from ε∞ in a finite field, with that spectrum's dispersion.", "check_against_measurements": {"summary": "Against measurements on dense films and bulk glasses of oxides and oxynitrides, this method's mean error, and its root-mean-square error in a change, were: density 1% low and 5% (45 cases); Young's modulus 18% low and 21% (29 cases); index 1% high and 3% (34 cases); dielectric constant κ 3% low and 37% (76 cases); Tauc gap 13% low and 23% (31 cases, and 1 with no value). Over amorphous materials of all sorts, they were 1% high and 2% for 50 bond lengths, and 1% high and 13% for 53 coordination numbers. No formation energy or thermal conductivity was compared.", "properties": {"density": {"bar": "met", "least_change_taken_as_resolved": "12%"}, "Young's modulus": {"bar": "missed, with an error in a change of 21% (23% among films), against a bar of 11% and 64% for predicting no change", "least_change_taken_as_resolved": "26%"}, "refractive index": {"bar": "missed, with an error in a change of 4.1% among films, against a bar of 3.5% and 19% for predicting no change", "least_change_taken_as_resolved": "7%"}, "dielectric constant κ": {"bar": "missed, with an error in a change of 37% (45% among films), against a bar of 15% and 90% for predicting no change", "least_change_taken_as_resolved": "57%"}, "Tauc gap": {"bar": "missed, with an error in a change of 23%, against a bar of 9% and 39% for predicting no change", "least_change_taken_as_resolved": "26%"}, "mean bond length": {"bar": "missed, with an error in a change of 2.7% among films, against a bar of 2% and 22% for predicting no change", "least_change_taken_as_resolved": "4%"}, "mean coordination number": {"bar": "missed, with an error in a change of 13% (15% among films), against a bar of 10% and 69% for predicting no change", "least_change_taken_as_resolved": "17%"}}}, "atoms_in_the_cell": {"Al": 14, "O": 65, "Si": 22}, "density_g_per_cm3": 2.47, "youngs_modulus_gpa": 71.932, "mean_coordination": 4.083, "mean_bond_length_angstrom": 1.679, "formation_energy_ev_per_atom": -2.994, "static_dielectric_constant": 5.6, "refractive_index": 1.528, "tauc_gap_ev": 6.443, "bulk_modulus_gpa": 49.151, "shear_modulus_gpa": 28.634, "electronic_dielectric_constant": 2.306, "hse06_gap_between_levels_at_gamma_ev": 5.906, "failures": [], "structure_from_the_learned_potential": {"cubic_cell_side_angstrom": 11.114, "positions_angstrom": {"Al": [[3.371, 2.435, 5.479], [9.554, 8.868, 7.846], [7.865, 1.39, 8.788], [6.729, 7.312, 7.156], [1.649, 3.724, 3.76], [7.332, 4.97, 1.457], [6.364, 9.934, 9.852], [0.914, 5.209, 1.689], [0.692, 0.724, 4.214], [7.014, 9.289, 2.875], [1.022, 6.851, 3.868], [7.26, 10.442, 6.913], [1.87, 7.201, 0.393], [9.389, 10.992, 10.555]], "O": [[0.428, 7.776, 10.674], [4.886, 10.086, 10.692], [6.467, 6.125, 0.416], [10.816, 3.036, 0.289], [3.788, 5.413, 6.858], [3.343, 5.51, 9.318], [10.577, 10.635, 3.215], [10.997, 8.116, 4.282], [1.603, 3.34, 9.215], [8.285, 3.976, 0.388], [5.713, 6.507, 8.303], [0.61, 5.103, 3.56], [10.586, 10.027, 7.138], [8.89, 7.2, 11.098], [7.393, 3.637, 7.135], [0.844, 5.627, 8.41], [2.073, 6.614, 5.214], [6.384, 10.747, 5.525], [6.536, 1.973, 4.38], [9.817, 4.641, 9.503], [3.101, 4.173, 4.676], [9.102, 0.158, 1.122], [11.097, 1.56, 7.849], [7.502, 6.125, 6.179], [2.164, 0.826, 9.042], [4.925, 2.791, 6.187], [10.542, 0.958, 5.395], [4.19, 0.714, 4.569], [8.221, 6.228, 2.365], [8.747, 1.826, 3.144], [6.299, 1.613, 8.175], [10.066, 8.24, 1.953], [8.53, 9.371, 3.759], [8.398, 3.908, 4.785], [9.907, 7.154, 8.563], [6.864, 3.804, 2.629], [3.698, 8.83, 8.709], [2.256, 10.0, 10.716], [7.096, 8.721, 1.222], [6.296, 8.089, 3.877], [5.882, 10.082, 8.071], [9.049, 2.112, 9.786], [3.892, 9.074, 4.278], [8.629, 0.515, 7.347], [0.056, 1.606, 2.443], [7.937, 8.761, 7.169], [9.57, 9.295, 9.637], [1.618, 5.411, 11.056], [9.711, 5.005, 6.885], [6.896, 8.273, 9.829], [5.206, 3.938, 8.537], [2.357, 2.306, 6.875], [11.069, 0.158, 10.379], [4.537, 6.418, 4.57], [1.832, 2.107, 4.332], [7.721, 11.063, 9.843], [3.564, 10.281, 6.553], [5.246, 8.24, 6.392], [6.161, 10.829, 2.944], [1.658, 3.559, 1.936], [1.812, 10.58, 4.544], [1.639, 6.839, 2.118], [3.406, 7.814, 0.002], [1.87, 1.355, 0.505], [10.459, 5.637, 1.206]], "Si": [[4.985, 7.953, 4.679], [9.703, 0.759, 2.444], [9.459, 6.784, 1.586], [4.571, 5.396, 8.276], [7.084, 7.557, 0.133], [1.534, 2.046, 8.183], [9.452, 3.471, 10.591], [0.835, 2.351, 1.186], [3.346, 5.668, 5.361], [1.535, 0.277, 10.419], [10.307, 0.498, 6.893], [8.215, 4.689, 6.196], [10.36, 5.491, 8.268], [5.885, 0.52, 4.286], [5.891, 2.983, 7.425], [10.083, 7.84, 10.139], [3.612, 9.189, 10.335], [3.315, 10.425, 4.947], [10.029, 9.038, 3.396], [1.866, 4.915, 9.496], [4.518, 9.379, 7.457], [7.641, 2.929, 3.699]]}}, "structure_relaxed_by_dft": {"cubic_cell_side_angstrom": 11.103, "positions_angstrom": {"Al": [[3.364, 2.429, 5.464], [9.549, 8.86, 7.842], [7.871, 1.4, 8.773], [6.739, 7.313, 7.15], [1.651, 3.715, 3.755], [7.296, 4.98, 1.47], [6.356, 9.935, 9.838], [0.912, 5.203, 1.691], [0.691, 0.722, 4.196], [7.015, 9.288, 2.872], [1.023, 6.84, 3.87], [7.246, 10.449, 6.919], [1.874, 7.193, 0.404], [9.373, 10.901, 10.563]], "O": [[0.426, 7.748, 10.669], [4.875, 10.083, 10.673], [6.432, 6.136, 0.432], [10.793, 3.045, 0.287], [3.785, 5.41, 6.864], [3.359, 5.497, 9.328], [10.58, 10.618, 3.212], [10.977, 8.094, 4.281], [1.599, 3.338, 9.206], [8.271, 4.021, 0.399], [5.731, 6.488, 8.289], [0.612, 5.093, 3.565], [10.589, 10.022, 7.146], [8.868, 7.177, 11.09], [7.379, 3.646, 7.107], [0.867, 5.63, 8.387], [2.076, 6.614, 5.214], [6.369, 10.724, 5.524], [6.552, 1.96, 4.393], [9.833, 4.696, 9.526], [3.092, 4.17, 4.68], [9.088, 0.114, 1.131], [11.079, 1.579, 7.832], [7.537, 6.144, 6.171], [2.154, 0.82, 9.023], [4.916, 2.79, 6.165], [10.529, 0.954, 5.377], [4.187, 0.708, 4.568], [8.193, 6.23, 2.382], [8.739, 1.833, 3.122], [6.308, 1.59, 8.131], [10.034, 8.241, 1.949], [8.523, 9.39, 3.765], [8.403, 3.91, 4.767], [9.903, 7.145, 8.543], [6.835, 3.796, 2.628], [3.686, 8.801, 8.702], [2.233, 9.977, 10.697], [7.105, 8.729, 1.218], [6.305, 8.085, 3.873], [5.871, 10.069, 8.065], [9.011, 2.189, 9.745], [3.895, 9.057, 4.275], [8.626, 0.518, 7.331], [0.051, 1.595, 2.434], [7.929, 8.77, 7.172], [9.558, 9.261, 9.64], [1.611, 5.406, 11.05], [9.721, 4.969, 6.881], [6.887, 8.274, 9.813], [5.206, 3.917, 8.526], [2.353, 2.305, 6.858], [11.029, 0.166, 10.346], [4.545, 6.402, 4.57], [1.839, 2.097, 4.315], [7.729, 11.05, 9.82], [3.556, 10.26, 6.549], [5.249, 8.225, 6.387], [6.153, 10.817, 2.941], [1.649, 3.554, 1.933], [1.807, 10.566, 4.536], [1.632, 6.835, 2.126], [3.413, 7.805, 0.02], [1.848, 1.346, 0.492], [10.442, 5.629, 1.227]], "Si": [[4.994, 7.939, 4.676], [9.686, 0.744, 2.443], [9.435, 6.774, 1.596], [4.582, 5.382, 8.277], [7.068, 7.558, 0.132], [1.53, 2.048, 8.17], [9.431, 3.509, 10.582], [0.821, 2.35, 1.178], [3.347, 5.661, 5.365], [1.511, 0.268, 10.395], [10.3, 0.503, 6.882], [8.22, 4.69, 6.18], [10.368, 5.49, 8.253], [5.88, 0.517, 4.286], [5.888, 2.971, 7.401], [10.07, 7.8, 10.132], [3.602, 9.177, 10.327], [3.31, 10.408, 4.943], [10.019, 9.03, 3.398], [1.875, 4.913, 9.489], [4.512, 9.358, 7.453], [7.633, 2.927, 3.691]]}}, "run_times": ["melt and quench on the learned potential PET-MAD-S 1.6, 2 runs (101 atoms): 3,307 to 3,477 s each on 4 vCPUs (Intel Xeon).", "r²SCAN+rVV10 relaxation in VASP, 6 runs (101 to 104 atoms): 193 to 705 s each on 16 vCPUs (AMD EPYC).", "r²SCAN response to a field in VASP, 4 runs (101 to 104 atoms): 672 to 1,822 s each on 16 vCPUs (AMD EPYC, Intel Xeon).", "r²SCAN response to a field in VASP (again, by damped steps, as the Born charges had missed their sum rule), 3 runs (101 to 104 atoms): 1,246 to 2,626 s each on 16 vCPUs (AMD EPYC, Intel Xeon).", "r²SCAN+rVV10 force constants in VASP, 4 runs (101 to 104 atoms): 459 to 952 s each on 16 vCPUs (AMD EPYC).", "r²SCAN+rVV10 elastic constants in VASP, 6 runs (101 to 104 atoms): 688 to 1,533 s each on 16 vCPUs (AMD EPYC).", "HSE06 levels in VASP, 4 runs (101 to 104 atoms): 104 to 144 s each on 16 vCPUs (AMD EPYC, Intel Xeon).", "r²SCAN optical spectrum in VASP, 4 runs (101 to 104 atoms): 333 to 836 s each on 16 vCPUs (AMD EPYC, Intel Xeon).", "melt and quench on the learned potential PET-MAD-S 1.6 (with VASP's single points, to correct its pressure), 4 runs (104 atoms): 5,694 to 7,646 s each on 4 vCPUs (AMD EPYC)."]}